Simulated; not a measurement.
{"formula": "LiSr3SbO6", "space_group": "R-3c", "property": "Bader charges", "method": {"name": "r²SCAN, with Bader's analysis of the density", "program": "our DFT code", "known_error": "In our tests on over 100 crystals, our DFT code's and VASP's mean charges of an element differed by 0.01 e in the median, and by about 0.3 e at most, in perchlorates, where our DFT code's match a calculation with all the electrons."}, "notes": ["A Bader charge is not an oxidation state: in a salt it's usually smaller, and in an alloy it also counts how the atoms share the space.", "Our own script averages the atoms' charges, and gives any maximum of the density on a bond between two like atoms of a non-metal or metalloid to those atoms.", "The values leave out spin–orbit coupling.", "The remaining notes are on the crystal's structure and ground state.", "The gap in r²SCAN is typically 20 to 30% too narrow, by our tests."], "values": {"mean_charges_e": {"Li": 0.91, "Sr": 1.6, "Sb": 2.96, "O": -1.44}, "mean_basin_volumes_Å3": {"Li": 3.5, "Sr": 16.6, "Sb": 8.7, "O": 15.5}}, "structure": {"cell": {"a": 9.785, "c": 11.204}, "sites": [["Li", "6a", 0, 0, 0.25], ["Sr", "18e", 0.3517, 0, 0.25], ["Sb", "6b", 0, 0, 0], ["O", "36f", 0.0236, 0.1757, 0.3953]], "relaxed_in": "r²SCAN", "starting_structure": "a calculated one from the Materials Project"}, "ground_state": {"method": "r²SCAN", "program": "our DFT code", "energy_above_hull_meV_per_atom": 0, "magnetic_order": "none"}, "run_times": {"this_property": ["Our DFT code, r²SCAN single point with Bader charges (22 atoms, 128 k-points): 30 s on 4 vCPUs (AMD EPYC)."]}}